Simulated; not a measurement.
{"fragment": "AlH(hfac)", "formula": "AlC5H2O2F6", "abbreviations": {"hfac": "hexafluoroacetylacetonate, C5HO2F6"}, "face": "Rh(111)", "about": "Part of a network of reactions for the thermal atomic layer deposition of Rh on itself. The slab was cut from the crystal at rev-vdW-DF2's lattice (a = 3.811 Å), and is 6.6 Å thick, with its lowest 50% of atoms held. In rev-vdW-DF2's tests of this slab with Cl, CO and an adatom, a finer k-mesh than the energies' moved an energy of adsorption by up to 0.01 eV (0.6%), a wider cell (where the site was the same) by 0.04 eV (2.1%), and more held layers by 0.06 eV (3.0%), where the percentages are of those energies' mean size. The clean slab has no moment in rev-vdW-DF2, but r²SCAN+rVV10 has a magnetic state that is 3 meV an atom lower, which isn't used.", "method": "Plane-wave PAW DFT. rev-vdW-DF2 made the structures and vibrations, from starts that learned potentials proposed, and r²SCAN+rVV10, optB88-vdW and RPBE are single points on those structures. optB88-vdW is close kin to rev-vdW-DF2, so their agreement shows little, and RPBE has no dispersion, so it binds large fragments too weakly. A star marks what is adsorbed. Each fragment is alone in its cell on a clean face, where a film that grows is crowded and rough. Energies are electronic, with no zero-point energy unless they say so. The slab is Rh100, with its lowest 50 atoms held, in a cell of 1.57 nm² by 27.5 Å, with a dipole correction. Its k-mesh is 2×2 shifted for structures and 3×3 for energies, which are extrapolated from a Gaussian smearing of 0.2 eV. Each energy had a search for lower electronic states. rev-vdW-DF2's also tested for a magnet, and the other methods have spin only where it found one. Free molecules and solids were relaxed in rev-vdW-DF2 too, in cells and meshes of their own, and each method has one cutoff for them and the slab. Atoms count as bonded within 1.22 times the sum of their covalent radii plus 0.1 Å, and hollows of different stacking aren't told apart. Wavenumbers are with the slab held still, so by the reduced mass the stretch of a bond to one of its atoms is too low, by up to about half where that atom is much the lighter.", "search": "The learned potential PET-MAD relaxed 112 starts, which were made by docking it at random sites. It then tried 96 changes to the lowest. Another learned potential relaxed 144 more starts. DFT relaxed 4 of the proposed structures.", "known_errors": ["Against 9 binding energies of H, O and small molecules on Ru, Rh and Ir, derived from measurements, the mean absolute error was 0.33 eV (29% of the mean size) in rev-vdW-DF2, 0.49 (43%) in r²SCAN+rVV10, 0.33 (29%) in optB88-vdW and 0.29 (25%) in RPBE. In rev-vdW-DF2, all of them were too strong. RPBE's error is mostly that of NH₃ and two alkanes, which it binds too weakly or not at all. In rev-vdW-DF2, 7 differences between them of over 0.2 eV (0.61 on average) were 25% off, and 100% had the right sign. So rev-vdW-DF2 missed our pass mark (0.2 eV and 25%, with differences under 50% off and 85% right in sign). Trends between faces are barely tested. No measured case had a halogen, a precursor or a large ligand, or was on Mo or a compound.", "In all 26 whole reactions that were checked against tabulated enthalpies (of metal halides, carbonyls and RuO₄), all four methods put the way from the gaseous precursor to the film too far uphill, by a mean 1.6 to 1.9 eV a molecule (47% to 57% of the mean size). Their spread doesn't show this error, and how it's shared among the steps is unknown.", "A random 75 early fragments were searched again, about three times as hard and from another seed. In rev-vdW-DF2 that found a state over 0.1 eV lower (3% of a mean formation energy) in 6 of them, by at most 0.8 eV. The larger ones among them had had about 50 to 65 starts on PET-MAD, where later ones have 112."], "first_starts_that_became_something_else_on_PET-MAD": {"Al(hfac)* + H*": 33, "AlH(CF2C(O)CHC(CF3)O)F*": 3, "Al(CF2C(O)CHC(CF3)O)F* + H*": 2, "AlH(CF3C(O)CC(CF3)O)* + H*": 2, "others": 3}, "formation_energy_eV": {"reaction": "Al(solid) + 2 H2O(g) + 5 CH4(g) + 6 HF(g) → AlH(hfac)* + 14 H2(g)", "rev-vdW-DF2": 5.49, "r²SCAN+rVV10": 5.53, "optB88-vdW": 5.05, "RPBE": 9.36, "range": "4.31 eV, 68% of their mean size (0.48 eV without RPBE)", "signs": "agree"}, "in_rev-vdW-DF2": {"bonded": "Al to 3 Rh; H to 1 Rh; O to 1 Rh; C to 1 Rh (×3)", "bonds_to_the_slab_Å": {"Al1–Rh(s)": [2.47, 2.5, 2.5], "H2–Rh(s)": [1.68], "O3–Rh(s)": [2.18], "C4–Rh(s)": [2.14], "C5–Rh(s)": [2.17], "C7–Rh(s)": [2.27]}, "own_bonds_Å": {"Al1–H2": 1.86, "Al1–O3": 1.85, "O3–C4": 1.41, "C4–C5": 1.48, "C5–C7": 1.44, "Al1–O8": 1.78, "C7–O8": 1.35, "C7–C9": 1.53, "C9–F10": 1.36, "C9–F11": 1.35, "C9–F12": 1.35, "C4–C13": 1.53, "C13–F14": 1.36, "C13–F15": 1.35, "C13–F16": 1.35}, "bader_charge_e": 0.17, "bader_charges_e": {"Al1": 2.28, "O3": -1.18, "C4": 0.44, "C5": -0.08, "C7": 0.58, "O8": -1.27, "C9": 1.75, "F10": -0.64, "F11": -0.61, "F12": -0.64, "C13": 1.75, "F14": -0.61, "F15": -0.64, "F16": -0.64}, "work_function_eV": {"clean": 5.42, "with_it": 5.48}, "d_band_centre_of_the_bonded_atoms_when_clean_eV": -1.77, "largest_move_of_a_slab_atom_Å": 0.31, "wavenumbers_cm-1": "46 60 61 65 68 75 97 123 154 186 207 240 268 280 294 314 361 372 379 394 446 475 506 517 541 589 592 608 677 692 731 764 776 801 878 951 1006 1056 1075 1084 1097 1140 1176 1224 1261 1381 1533 3039", "poses_and_their_eV_above_it_on_the_structures_mesh": [["Al to 3 Rh; H to 1 Rh; O to 1 Rh; C to 1 Rh (×3)", 0.0], ["Al to 3 Rh; H to 1 Rh; C to 1 Rh; O to 1 Rh", 0.17], ["Al to 3 Rh; H to 1 Rh; O to 1 Rh; C to 1 Rh", 0.17], ["Al to 3 Rh; H to 1 Rh", 0.25]], "structure_Å": "Al1 0.00 0.00 1.92; H2 0.01 1.86 1.92; O3 1.70 -0.72 2.08; C4 2.01 -2.10 2.12; C5 0.83 -2.99 2.23; H6 1.06 -4.02 2.51; C7 -0.50 -2.52 2.51; O8 -0.82 -1.26 2.86; C9 -1.45 -3.50 3.20; F10 -1.22 -4.80 2.88; F11 -1.31 -3.40 4.54; F12 -2.75 -3.23 2.92; C13 3.08 -2.32 3.18; F14 2.59 -1.98 4.41; F15 4.18 -1.57 2.98; F16 3.46 -3.62 3.25; Rh(s) -1.49 -0.52 -0.03; Rh(s) 1.38 -0.49 -0.07; Rh(s) -0.07 1.84 0.24; Rh(s) 2.62 -2.78 0.17; Rh(s) -0.14 -2.86 0.30"}, "run_times": ["a search for a fragment's poses with the learned potential PET-MAD (116 atoms): 1,101 s on 16 vCPUs (AMD EPYC).", "relaxations with a learned potential, and not DFT (116 atoms): 22 s on one shared H100.", "rev-vdW-DF2 relaxation of a slab, 5 runs (100 to 116 atoms): 59 to 920 s each on 16 vCPUs (AMD EPYC, Intel Xeon).", "rev-vdW-DF2 single point on a slab, with a search for lower electronic states, 3 runs (100 to 116 atoms): 39 to 1,023 s each on 16 vCPUs (AMD EPYC).", "r²SCAN+rVV10 single point on a slab, with a search for lower electronic states, 2 runs (100 to 116 atoms): 298 to 687 s each on 16 vCPUs (AMD EPYC, Intel Xeon).", "optB88-vdW single point on a slab, with a search for lower electronic states, 2 runs (100 to 116 atoms): 86 to 221 s each on 16 vCPUs (AMD EPYC).", "RPBE single point on a slab, with a search for lower electronic states, 2 runs (100 to 116 atoms): 68 to 147 s each on 16 vCPUs (AMD EPYC).", "rev-vdW-DF2 force constants of an adsorbate by finite differences in the DFT code, 3 runs (116 atoms): 1,371 to 3,941 s each on 16 vCPUs (AMD EPYC, Intel Xeon)."]}